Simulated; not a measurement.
{"formula": "Ba5P3", "space_group": "P6_3/mcm", "property": "band gap", "method": {"name": "HSE06, without phonons or spin–orbit coupling", "program": "dft", "known_error": "We have no test on such magnets, and in our tests on 44 magnetic insulators of 3d metals HSE06 missed the measured gap by 0.7 eV on average."}, "notes": ["Whether the gap is direct is judged in the zone of the magnetic cell, which is twice as large as the crystal's primitive cell and folds its bands.", "The remaining notes are on the crystal's structure and ground state.", "r²SCAN+rVV10 can choose the wrong magnetic order, or give one to a crystal that really has none."], "values": {"band_gap_eV": 0.77, "gap_type": "indirect", "least_direct_gap_eV": 0.87}, "structure": {"cell": {"a": 9.258, "c": 7.534}, "sites": [["Ba", "4d", "1/3", "2/3", 0], ["Ba", "6g", 0.2583, 0, 0.25], ["P", "6g", 0.6072, 0, 0.25]], "relaxed_in": "r²SCAN+rVV10", "starting_structure": "a calculated one from the Alexandria database"}, "ground_state": {"method": "r²SCAN+rVV10", "program": "dft", "energy_above_hull_meV_per_atom": 0, "band_gap_eV": 0.59, "magnetic_order": "antiferromagnetic", "kind_of_order_is_decided_in_this_method": false}, "notes_on_the_results": {"notes": ["The remaining notes are on the crystal's structure and ground state.", "Each spin is spread over several atoms or lies between them. The spin density's absolute value adds up to 0.89 μB per formula unit, and the moments within atomic spheres, without their signs, to 0.09. The state that counts as parallel spins has a net moment of 1.00 μB per formula unit.", "In a separate calculation of its elastic constants, with parallel spins, a strained cell relaxed to 7 meV per atom below this state, so the crystal would distort."]}, "run_times": {"this_property": ["HSE06 single point with band energies (32 atoms, 4 k-points, bands at 5 k-points, spin-polarised): 2.1 min on 32 vCPUs (Intel Xeon)."]}}